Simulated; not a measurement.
{"formula": "CuV2Te2O10", "space_group": "P-1", "property": "magnetic ground state among collinear orders", "method": {"name": "r²SCAN+U (U = 3 eV on Cu and 1 eV on V)", "program": "dft", "known_error": "It can choose the wrong order, or give one to a crystal that really has none, and on three antiferromagnets of divalent Cu in our tests, r²SCAN with a U made the strongest coupling 1.3 to 1.9 times the measured one. Its competing phases and elements may have used any of our builds. Put on one zero, their energies agreed within 0.13 meV per atom in nine of ten, but about one magnetic run in fifty ended in another state."}, "notes": ["The moments are spins alone, and a site's is that within a sphere whose radius is about 0.4 of its atom's shortest bond.", "A label such as O1 counts that element's sites, in the structure's order.", "The values with spin–orbit coupling rest on a further run, with no atom moved and the spins started along c. All the others leave it out.", "In our tests on ten oxides and oxychlorides of divalent Cu, the gap in r²SCAN with a U missed measured ones by 0.4 eV on average, and was from 1.0 too narrow to 0.4 too wide."], "caution": "Some of these results are doubtful; see the notes after them.", "values": {"magnetic_order": "antiferromagnetic", "kind_of_order_is_decided_in_this_method": true, "net_moment_μB_per_formula_unit": 0.0, "site_moments_μB": {"Cu": [0.73, -0.73], "O1": [0.05, -0.05], "O3": [0.03, -0.03]}, "with_spin_orbit": {"sizes_of_spin_moments_μB": {"Cu": 0.73}}, "without_it_on_the_same_k_points": {"sizes_of_spin_moments_μB": {"Cu": 0.73}}, "list_of_orders": [{"order": "the ground state's order (spins opposed in none of the Cu–Cu pairs at 4.85 Å and all at 6.41 Å)", "energy_meV_per_magnetic_atom": -4.8}, {"order": "spins opposed in all of the Cu–Cu pairs at 4.85 Å and half at 6.41 Å", "energy_meV_per_magnetic_atom": -4.5}, {"order": "spins opposed in none of the Cu–Cu pairs at 4.85 Å and half at 6.41 Å", "energy_meV_per_magnetic_atom": -2.6}, {"order": "spins opposed in all of the Cu–Cu pairs at 4.85 Å and all at 6.41 Å", "energy_meV_per_magnetic_atom": -2.4}, {"order": "parallel spins", "energy_meV_per_magnetic_atom": 0}]}, "structure": {"cell": {"a": 4.848, "b": 6.41, "c": 6.406, "alpha": 85.56, "beta": 71.43, "gamma": 71.41}, "sites": [["Cu", "1a", 0, 0, 0], ["V", "2i", 0.3583, 0.3686, 0.882], ["Te", "2i", 0.2822, 0.216, 0.4084], ["O", "2i", 0.0435, 0.2856, 0.0248], ["O", "2i", 0.2778, 0.4145, 0.6169], ["O", "2i", 0.2964, 0.9563, 0.6678], ["O", "2i", 0.3555, 0.8592, 0.1743], ["O", "2i", 0.4054, 0.4203, 0.1728]], "relaxed_in": "r²SCAN+U (U = 3 eV on Cu and 1 eV on V)", "starting_structure": "a calculated one from the Open Quantum Materials Database"}, "ground_state": {"method": "r²SCAN+U", "program": "dft", "energy_above_hull_meV_per_atom": 0}, "notes_on_the_results": {"notes": ["By their coarse meshes of k-points, the list's energies can be several meV off.", "Spins are parallel out to 4.85 Å, and opposed in all of the Cu–Cu pairs at 6.41 Å and in all at 6.69 Å. The spins form alternating (0 1 −1) layers, 4.4 Å apart.", "This is the lowest state found from nine collinear starts. The list's distances and energies, per Cu, are from rougher runs with fewer k-points, on the structure relaxed from parallel spins. With the full k-points, and relaxed only where that promised a gain, this state lies 4.9 meV per Cu below parallel spins. Relaxing this order promised next to no gain, so its structure is the one to which the parallel start relaxed. The list leaves out further states, from −2.2 up.", "The electrons with a U may settle in several states, and this is the lowest that a search found in this cell."]}}